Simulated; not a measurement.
{"formula": "Sb2Te2Se", "space_group": "R-3m", "property": "relaxed structure and ground state", "method": {"name": "PBE", "program": "dft", "in_general": "The crystal is relaxed with density functional theory in a plane-wave PAW code, using PBE, a GGA functional, with spin. DFT starts from a learned potential's guess (PET-MAD or PET-OMat) where that lies near the starting structure, and from the starting structure too where the guess goes far. A few collinear magnetic orders are tried wherever a moment survives, and the relaxation keeps the starting symmetry unless such an order lowers it. All this is at 0 K, for perfectly ordered crystals, without zero-point energy, spin–orbit coupling, a Hubbard U or long-range dispersion forces.", "caveats": ["Spin–orbit coupling, which is left out, may narrow or close this gap. In our tests on 257 tellurides, pooled over methods from PBE and r²SCAN to hybrids and G₀W₀, it took 0.2 eV off the gap in the median, and up to 0.6."]}, "structure": {"cell": {"a": 4.242, "c": 31.738}, "sites": [["Sb", "6c", 0, 0, 0.3902], ["Te", "6c", 0, 0, 0.2217], ["Se", "3a", 0, 0, 0]], "relaxed_in": "PBE", "starting_structure": "a measured one from the Crystallography Open Database", "before_relaxation": {"space_group": "R-3m", "cell": {"a": 4.188, "c": 29.937}, "sites": [["Sb", "6c", 0, 0, 0.3942], ["Te", "6c", 0, 0, 0.2146], ["Se", "3a", 0, 0, 0]]}}, "values": {"volume_Å3_per_atom": 32.97, "density_g_per_cm3": 5.82, "formation_energy_eV_per_atom": -0.187, "band_gap_eV": 0.25, "least_direct_gap_eV": 0.25, "magnetic_order": "none"}, "measured": ["Measured at 302 K: a = 4.188 Å and c = 29.937 Å (Anderson and Krause, Acta Crystallographica B, 1974; COD 9007591). The relaxed volume is 8.8% larger. In the measured cell, the relaxed fractional coordinates put every atom within 0.22 Å of its measured place."], "notes_on_the_results": {"notes": ["Relaxed Sb₂Te₂Se: space group R-3m, 5 atoms in the primitive cell, 32.97 Å³ per atom, 5.82 g/cm³", "Neighbours: Sb has 3 Te at 3.00 Å and 3 Se at 3.04 Å [SbTe₃Se₃ octahedron]. Te has 3 Sb at 3.00 Å. Se has 6 Sb at 3.04 Å.", "The strongest bonds, judged by their lengths, form layers, and the shortest contact between those is Te–Te at 4.27 Å.", "DFT ends in this structure both from the starting structure and from a learned potential's guess.", "Formation energy: −0.187 eV per atom, from rhombohedral Sb (space group R-3m), trigonal Te (space group P3_121) and trigonal Se (space group P3_121).", "Magnetism: no moments survive from a start with parallel spins.", "Band gap (PBE): 0.25 eV, direct, at Γ. Spin–orbit coupling, which is left out, may narrow or close this gap. In our tests on 257 tellurides, pooled over methods from PBE and r²SCAN to hybrids and G₀W₀, it took 0.2 eV off the gap in the median, and up to 0.6."]}, "run_times": {"this_calculation": ["PBE single point, 4 runs (5 atoms): from 3 s (100 k-points, light settings) to 6 s (100 k-points, spin-polarised, light settings) on 4 vCPUs (AMD EPYC), summing to 19 s.", "PBE relaxation, 4 runs (5 atoms): from 9 s (121 k-points, 10 steps) to 18 s (338 k-points, 6 steps) on 4 vCPUs (AMD EPYC), summing to 57 s.", "PBE single point with band energies, 2 runs (5 atoms, 169 k-points): 6 s (bands at 14 k-points) and 8 s (bands at 88 k-points) on 4 vCPUs (AMD EPYC).", "Together these used 6.0 vCPU-minutes."]}}